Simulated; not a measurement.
{"formula": "Sc3GeS2", "space_group": "Immm", "property": "surface energy and work function", "of": {"face": "(0 0 1)", "termination": "ScS, with ScGe at 1.88 Å beneath it as cut"}, "method": {"name": "r²SCAN on a slab", "program": "dft", "known_error": "In our r²SCAN tests, work functions were 0.2 eV too low on average and up to 0.7 (37 faces of 16 crystals), and five elements' mean surface energies within 21% of measurement; compounds' are untested."}, "notes": ["The surface stress is rough: in our test on one face of a metal, it went from 0.8 to 1.9 N/m with the mesh and the thickness.", "The cut breaks 20.0 Sc–S (2.66 Å) bonds per nm², for the two new faces together.", "The slab is bare and stoichiometric. A learned potential (PET-OMat) chose its cut and starting positions, from which r²SCAN relaxed it. A reconstruction may have been missed, and no other thickness was tried."], "structure": {"cell": {"a": 3.76, "b": 5.318, "c": 11.309}, "sites": [["Sc", "2a", 0, 0, 0], ["Sc", "4i", 0, 0, 0.3337], ["Ge", "2d", 0.5, 0, 0.5], ["S", "4j", 0.5, 0, 0.1669]], "relaxed_in": "r²SCAN", "starting_structure": "a calculated one, made by putting other elements into a structure from the Materials Project or the Crystallography Open Database and relaxing it with the learned potential PET-OMat", "slab": {"atoms": 18, "thickness_A": 17.0, "surface_cell": {"a": 3.76, "b": 5.32, "gamma": 90.0}}}, "values": {"surface_energy_J_per_m2": 1.14, "work_function_eV": 2.62, "tensile_surface_stress_averaged_over_directions_N_per_m": 0.4, "outer_atoms_move_out_from_slab_middle_A": {"S": 0.04, "Sc": -0.19}}, "ground_state": {"method": "r²SCAN", "program": "dft", "energy_above_hull_meV_per_atom": 0, "magnetic_order": "none"}, "run_times": {"this_property": ["The learned potential PET-OMat, first guess at the structure, which DFT may not use (6 atoms): 7 s on 4 vCPUs (Intel Xeon).", "The learned potential PET-OMat, screening and relaxations of candidate slabs, 3 runs (at most 112 atoms): from 24 s (1 face) to 2.8 min (14 faces) on 16 vCPUs (AMD EPYC), summing to 3.7 min.", "r²SCAN relaxation in a fixed cell, 4 runs (cell with vacuum): from 20 s (18 atoms, 70 k-points, 4 steps) to 70 s (36 atoms, 30 k-points, 5 steps) on 16 vCPUs, summing to 2.9 min.", "r²SCAN single point, 2 runs: 84 s (6 atoms, 3,025 k-points) and 3.2 min (30 atoms, 121 k-points, cell with vacuum) on 4 vCPUs (Intel Xeon).", "r²SCAN single point, 6 runs: from 23 s (18 atoms, 165 k-points, cell with vacuum) to 40 s (12 atoms, 1,008 k-points) on 16 vCPUs, summing to 3.3 min.", "Together these used 3.0 vCPU-hours.", "These runs were for 4 cuts of its faces together."]}}